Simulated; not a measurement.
{"formula": "Ta6FeSn2", "space_group": "P-62m", "property": "Bader charges", "method": {"name": "r²SCAN, with Bader's analysis of the density", "program": "our DFT code", "known_error": "In our tests on over 100 crystals, our DFT code's and VASP's mean charges of an element differed by 0.01 e in the median, and by about 0.3 e at most, in perchlorates, where our DFT code's match a calculation with all the electrons."}, "notes": ["Sites are numbered by element in the order of the structure's list, and are given only where an element's atoms differ by 0.05 e or more.", "A Bader charge is not an oxidation state: in a salt it's usually smaller, and in an alloy it also counts how the atoms share the space.", "Our own script averages the atoms' charges, and gives any maximum of the density on a bond between two like atoms of a non-metal or metalloid to those atoms.", "Electrons between the atoms, as in an electride, count as an atom's unless the density has a maximum there.", "The values leave out spin–orbit coupling.", "The remaining notes are on the crystal's structure and ground state.", "r²SCAN puts the magnetic metals Cr, Fe and Co too low in energy beside many of their compounds, so one that has been made can seem unstable, most of all where that element is among its competing phases. r²SCAN puts grey tin, the reference for Sn, about 0.1 eV per atom too far below white tin, the metal (against the real difference in Mehl et al., arXiv:2010.07168). So a metal's formation energy can be about 0.1 eV too high for each Sn atom, as our fit to measured intermetallics also finds, with a wide scatter. That changes its energy above the hull only where elemental Sn is a competing phase.", "r²SCAN can give a metal moments that are too large, or that the real one lacks, and can choose the wrong order."], "structure": {"cell": {"a": 7.435, "c": 3.371}, "sites": [["Ta", "3f", 0.3871, 0, 0], ["Ta", "3g", 0.7564, 0, 0.5], ["Fe", "1a", 0, 0, 0], ["Sn", "2d", "1/3", "2/3", 0.5]], "relaxed_in": "r²SCAN", "starting_structure": "a calculated one from the Alexandria database"}, "values": {"mean_charges_e": {"Ta": 0.6, "Fe": -1.41, "Sn": -1.09}, "charges_of_unlike_sites_e": {"Ta1": 0.56, "Ta2": 0.64}, "mean_basin_volumes_Å3": {"Ta": 17.0, "Fe": 15.0, "Sn": 22.1}}, "ground_state": {"method": "r²SCAN", "program": "our DFT code", "energy_above_hull_meV_per_atom": 98, "magnetic_order": "antiferromagnetic"}, "run_times": {"this_property": ["Our DFT code, r²SCAN single point with Bader charges (36 atoms, 256 k-points, spin-polarised): 5.2 min on 16 vCPUs (AMD EPYC)."]}}